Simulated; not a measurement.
{"formula": "MgAl2O4", "space_group": "Fd-3m", "property": "point defect", "of": {"defect": "interstitial H"}, "method": {"name": "DD-RSH-CAM supercell at one k-point, with the atoms relaxed from where r²SCAN left them after a search in PBEsol, and corrected for its size, with r²SCAN's changes of energy in a larger supercell of 182 atoms", "program": "VASP 6.6.1, with our DFT code for the band gap and the permittivities, and pydefect 0.10.1 for the correction", "known_error": "Hydrogen's levels were 0.13 eV from measured ones on average in eight semiconductors, though in wide gaps it came out deep where a shallow state is also seen; those tests had no larger supercell and no relaxation in the hybrid."}, "notes": ["Charges from +1 to −1 were calculated, in a supercell of 84 atoms whose images lie 9.9 Å apart. There, at one mean-value k-point, away from Γ, VASP relaxed twelve defect structures with PBEsol, and then, with r²SCAN, the best at each charge that the defect held. A relaxation stops, often at its first step in the second functional, once it is predicted to gain under 4 meV more in the first or 8 meV in the second, and that gain is counted. One that runs out of steps may have up to 50 meV left. The size correction (after Kumagai and Oba) uses a static permittivity of 7.9.", "Only its likeliest places were calculated, so a lower one may have been missed. Only the nearest neighbours are listed, so longer bonds may be left out.", "In our tests on nine oxides of Zn, Cd or main-group metals, DD-RSH-CAM's gap was always wider than the measured one, by 0.7 eV on average. So this gap may be too wide, and levels may lie nearer one edge or both than is given.", "The remaining notes are on the crystal's structure and ground state.", "The gap in r²SCAN is typically 20 to 30% too narrow, by our tests."], "structure": {"origin_choice": 2, "cell": {"a": 8.085}, "sites": [["Mg", "8a", 0.125, 0.125, 0.125], ["Al", "16d", 0.5, 0.5, 0.5], ["O", "32e", 0.2636, 0.2636, 0.2636]], "relaxed_in": "r²SCAN", "starting_structure": "a measured one from the Crystallography Open Database"}, "values": {"host_band_gap_eV": 9.3, "stable_charges": [1, -1], "transition_levels": [{"charges": "+1/-1", "above_valence_band_eV": 6.61, "below_conduction_band_eV": 2.69}]}, "ground_state": {"method": "r²SCAN", "program": "our DFT code", "energy_above_hull_meV_per_atom": 0, "magnetic_order": "none"}, "notes_on_the_results": {"notes": ["VASP then relaxed the perfect cell and three of the defect's structures in DD-RSH-CAM, on the same lattice. The perfect cell's atoms moved by up to 0.01 Å, which gained 0.04 eV, and the defect's structures were given the same moves beforehand. The valence-band top is the perfect cell's highest level, moved by r²SCAN's step from its k-point to the true top. The gap of 9.30 eV is DD-RSH-CAM's by our DFT code on r²SCAN's structure, less the 0.02 eV by which relaxing narrowed it at the cell's k-point. DD-RSH-CAM's share of exact exchange falls from 100% at short range to 34% at long range, which is the inverse of the crystal's electronic permittivity, and is half way between at 0.3 Å.", "With r²SCAN, VASP also relaxed the states that are stable or nearly so in a larger supercell, of 182 atoms whose images lie 12.8 Å apart, and corrected them likewise. That changed their energies by 0.00 eV at +1, 0.00 eV at 0 and +0.01 eV at −1. DD-RSH-CAM wasn't run in that cell, and its energies at those charges are given the same changes.", "As the Fermi level rises through the gap, the defect's charge goes from +1 to −1. (+1/−1) lies 6.61 eV above the valence-band top and 2.69 eV below the conduction-band bottom. It takes more than one electron at once (negative U), and there the charge 0 lies 0.56 eV higher.", "Counting from the valence-band top, the study from r²SCAN's energies, in HSE06's gap of 7.2 eV, has (+1/−1) at 5.07 eV. That puts (+1/−1) 2.10 eV below HSE06's conduction-band bottom.", "At a charge of +1, it has 1 O at 0.97 Å. At a charge of −1, it has 2 Mg at 1.64 Å.", "The defect's own relaxation in DD-RSH-CAM gained 0.02 eV at +1, 0.00 eV at 0 and 0.01 eV at −1.", "From H₂ gas at 1000 K and 1 bar, whatever else that would form, H⁺ costs −3.06 eV with the Fermi level at the valence-band top."]}, "run_times": {"this_property": ["Our DFT code, r²SCAN DFPT permittivity and Born charges with their ground state (14 atoms, 4×4×4 k-mesh, 4×4×4 k-mesh for the density and further k-points of its own for the field's response): 6 s on 4 vCPUs (Intel Xeon 6975P-C).", "Our DFT code, RPA@r²SCAN dielectric matrix at one q-point with its ground state (14 atoms, 4 k-points, 1,186 empty bands, 150 eV screening cutoff): 5 s on 16 vCPUs (AMD EPYC).", "Our DFT code, DD-RSH-CAM single point (14 atoms, 4×4×4 k-mesh): 6 s on 16 vCPUs (AMD EPYC).", "Our DFT code, DD-RSH-CAM's screened stand-in single point with band energies (14 atoms, 4×4×4 k-mesh, bands at 1 k-point): 36 s on 16 vCPUs (Intel Xeon).", "Our DFT code, r²SCAN single point (14 atoms, 4×4×4 k-mesh): 5 s on 4 vCPUs (AMD EPYC).", "Our DFT code, HSE06 single point with band energies (14 atoms, 4×4×4 k-mesh, bands at 1 k-point): 14 s on 16 vCPUs (AMD EPYC).", "Our DFT code, r²SCAN single point with band energies (14 atoms, 5×5×5 k-mesh, bands at 4 k-points): 4 s on 4 vCPUs (AMD EPYC).", "Our DFT code, r²SCAN DFPT Γ-point phonons, permittivity and Born charges with their ground state (14 atoms, 4×4×4 k-mesh, 4×4×4 k-mesh for the density and further k-points of its own for the field's response): 30 s on 4 vCPUs (AMD EPYC).", "pydefect, finite-size charge corrections, 16 runs: 2 to 4 s each on 4 vCPUs (AMD EPYC), summing to 46 s.", "Its runs, timed or not, include those on the perfect crystal, and the semilocal search for the defect's structures."]}}